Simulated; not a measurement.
{"film": "Rh", "face": "Rh(211)", "precursor": "Rh(acac)(CO)2", "co_reactants": ["Al(CH3)3"], "abbreviations": {"Hacac": "acetylacetone (enol), C5H8O2", "acac": "acetylacetonate, C5H7O2"}, "about": "A calculated cycle of thermal atomic layer deposition (ALD), in growth on one face of the film itself, so it says nothing of nucleation on another material. Its values are calculated, and use a measurement only where they say so. The precursor and the process may never have been tried, and volatility wasn't calculated. * marks an adsorbed species, (g) a gas and (s) a solid. Formulas show which atoms are joined, and no multiple bonds.", "caveat": "In rev-vdW-DF2's tests of this slab with Cl, CO and an adatom, a finer k-mesh than the energies' moved an energy of adsorption by up to 0.02 eV (1.3%), a wider cell (where the site was the same) by 0.006 eV (0.4%), and more held layers by 0.03 eV (1.7%), where the percentages are of those energies' mean size. The clean slab has no moment in rev-vdW-DF2, but r²SCAN+rVV10 has a magnetic state that is 2 meV an atom lower, which isn't used.", "series": ["Thermal ALD on Rh(211) with Al(CH3)3, in which the metal's precursor changes", "Thermal ALD on Rh(211) from Rh(acac)(CO)2, in which the co-reactant changes", "Thermal ALD from Rh(acac)(CO)2 and Al(CH3)3, in which the film or its face changes"], "conditions": "Rh(acac)(CO)2 at 10 Pa for 2 s, then Al(CH3)3 at 100 Pa for 10 s, each followed by 5 s in vacuum. Single Al(CH3)3 units are in equilibrium with larger molecules, which are taken to land as such units with no barrier.", "method": {"slab": "The slab was cut from the crystal at rev-vdW-DF2's lattice (a = 3.811 Å), and is 8.4 Å thick, with its lowest 50% of atoms held. It has (111) terraces three atoms wide, between (100) steps.", "dft": "Plane-wave PAW DFT in our DFT code. Each adsorbed fragment and each step was calculated alone on a slab about 11 to 14 Å wide. Learned potentials proposed poses and paths, and rev-vdW-DF2 gave the structures and the adsorbates' harmonic vibrations. r²SCAN+rVV10, optB88-vdW and RPBE are single points on those. optB88-vdW is close kin to rev-vdW-DF2, so their agreement shows little. RPBE has no dispersion, and can leave a molecule unbound on those structures, which acts as a false barrier to its landing, so its kinetics means little for bulky precursors.", "network": "The steps were listed by rule: the loss of each ligand, the scissions of small fragments, chosen transfers of H and of ligands, and the ways to volatile products. A step outside that list may be faster. A metal complex or silane that any of our cycles doses is taken only in the pose in which it lands, even where a step makes it on the face. Some have a form that is lower by 0.2 to about 2 eV, so such a step can be far too slow. A larger ligand breaks down only by the one or two routes that a rough search with the learned potential PET-MAD found easiest, and takes H in one order. That choice matters: for one Ru precursor, adding other cycles' carbon fragments cut the growth 7 to 600 times, and the precursor's own deposition thousands of times. The co-reactant by itself runs on all this cycle's steps, which depend on the precursor's ligands, so its own deposit, and whether growth counts as self-limited, can differ greatly between cycles on one face.", "rates": "Harmonic transition-state theory, on the adsorbates' own modes less a saddle's lowest, with those under 50 cm⁻¹ raised to that, and ideal gases with their full entropy. There's no tunnelling, and equivalent paths count once. Diffusion and a molecule's landing in its adsorbed state are assumed to have no barrier. An atom joins or leaves a solid, with no barrier, as a bare adatom. On a flat face a lone one usually lies well above the solid, so the last ligand may leave more easily at a real step or island. A metal atom can also do so with one of the face's O, as at a kink, and in a further run with one halogen. Either can give etching, which may or may not be real. Where DFT's layers of a compound film's own elements, or of Al or Zn, gather into islands, atoms also pass straight between those and the solids, which can speed etching as well as growth, though a step's values are a lone adatom's. Other atoms first have to leave theirs.", "simulation": "Our own mean-field rate equations, with 15 sites a nm² and nothing fitted to measurements, ran from the clean face for up to 100 cycles. Residues can go on building up for thousands, so even a growth that isn't marked as still changing may later fall, or stop. By-products never return, one with a metal, Si or B but no C or H leaves no faster than its vapour pressure in that functional allows (where it isn't also a reactant, and the calculated solids and 100 Pa of O2 can make it up; RPBE's is often many powers of ten above the others', and can give false etching), and the face keeps its structure. In a cycle, residues stay on top and block the face, and a solid that their chemical potentials favour is only noted. The precursor was also run by itself, on the steps that all its cycles on this face share, and once more with its metal's carbides, nitrides, oxides and phosphides free to grow and one atomic layer of the film within reach. Any carbon of its own can also become graphite, with no barrier, in a third such run, and in no other. In those three its own O, and its N except on a nitride, are crowded as its other fragments are. No other solid has a surface of its own, so the model can miss the growth of an oxide that ends a real window. The cycles ended sooner only where they repeated exactly, or were very slow to integrate. Any others are marked as still changing if their deposit varied by over 5% plus 0.005 atoms a nm² in the last 30, unless they swing. A swing's mean can depend on the time steps. Bare foreign adatoms that are under 1e-20 a site name no solid, unless the face also holds islands of them, or bare carbon chains.", "crowding": "A fragment's binding weakens as in DFT's layers of it, or of one with the same two or more atoms other than H, and steeply beyond the densest, which a small cell can make too sharp for a large ligand. Any other, and NH3, is raised by the layer's spreading pressure times its van der Waals footprint, and if it's volatile by at most its binding. Any attraction in DFT's layers is left out, unless single atoms gather into islands. A gas with a calculated vapour pressure counts as volatile above 1e-4 Pa, a sharp switch that can itself start or stop the growth. Only this cycle's own layers lend their curves, so another cycle on this face may crowd the same fragment differently. A molecule that may lie on top of the layer takes almost no room, so one that evaporates slowly can pile up past a layer. A metal complex's saddle is raised as its reactants are, and any other by the mean of its two sides. There are no hydrogen bonds between unlike species, so NH3 and H2O are hindered too much. In 5678 of our rev-vdW-DF2 calculations of a fragment or a saddle in a layer of another, made after this rule was chosen, the mean rise was 0.52 eV, and 0.80 eV by this rule, whose mean error was 0.50 eV (77% of the rises' mean size). 40% of those layers were of O, CO, Cl or F, and 75% on pure metals. A full layer can jam, since a step's products need their whole size in it, which can give a false lack of growth. Growth can be very sensitive to those sizes: making one residue 7% smaller cut one cycle's a hundredfold, and giving fragments that differ only in H their own sizes, in place of one, moved some onsets by over 200 K, in several functionals alike. The model also assumes that H crowds only H, that bare metal atoms crowd only each other, that a co-reactant's own O, N, halogen, Si, B, Al or Zn species crowd only each other (but for O beside a halide or oxide precursor), and that all the rest crowd each other. In DFT's layers those groups do crowd each other. The assumption stands in for a real layer's defects and for reactions on top of it, so the groups' amounts can add up to more than a real face holds. One further run has a single group. Where a layer was calculated in two cells, and its lone fragment binds more strongly in the wider one than in the narrower, that gain is left out, as is any smaller repulsion."}, "checks_against_measurements": ["This model missed our pass mark against published processes (70% of each outcome right, and temperatures within 50 K, better than guessing their median and 75% in order). So did an earlier version, whose cases guided its changes. It ran at its own doses, on flat faces, and is fitted to no case, but wasn't built blind to any. Growth counted, self-limited or not, at any temperature that the paper tried, unless one foreign solid stayed favoured. The figures are rev-vdW-DF2's. Its new cases are too few for a pass. Of 6 processes that grew the metal, it grew it in 3, but all of those are just old cases with one more dose. In 6 that grew an oxide or a nitride, it grew no metal, but nothing else either. For 7 precursors, its temperatures of decomposition were a mean 219 K from the published ones (42% of the absolute temperature; +162 K with its sign), or 120 K (23%; +40 K) if their carbon can become graphite, against 85 K for guessing their median. Many of the published ones are only upper bounds, and one is disputed. On the old cases, which are no test of the changes, it grew the metal in 19 of the 24 that did (RPBE in 4, and rev-vdW-DF2 in 2 if every adsorbate crowds every other), and wrongly in 3 of the 11 that didn't. It was off by 78 K (16%; +58 K) in 18 lowest reported temperatures of growth, against 47 K for guessing, and by 267 K (50%; +255 K) in 8 of decomposition, or 126 K (24%; +37 K) with graphite, against 86 K. Temperatures outside 50 to 650 °C count as those ends, and without graphite 9 of the 15 precursors didn't decompose below 650 °C. Most of the processes that grew the metal burn the ligands of Ru, Rh or Ir, and none confirms the model's growth from a chloride, or of a silicide or an aluminide.", "Against the tabulated enthalpies of 26 whole reactions of 12 precursors (halides, carbonyls and RuO₄), for each molecule of precursor, the mean absolute error was 1.57 eV (47% of the mean size) in rev-vdW-DF2, 1.59 (47%) in r²SCAN+rVV10, 1.94 (57%) in optB88-vdW and 1.76 (52%) in RPBE. Every one was too far uphill in every method, so the methods' spread doesn't show this error. VASP repeated three of them in all but RPBE, and was a further 0.05 to 0.36 eV uphill (2% to 13% of the error). In rev-vdW-DF2, 93 differences between them of over 0.3 eV (5.1 on average) were 15% off, and 95% had the right sign. So rev-vdW-DF2 missed our pass mark (0.5 eV and 15%). For 3 that burn two precursors' ligands, the mean absolute error was 5.53 eV (8.9% of the mean size) in rev-vdW-DF2, 4.46 (7.1%) in r²SCAN+rVV10, 5.67 (9.1%) in optB88-vdW and 4.88 (7.8%) in RPBE. So rev-vdW-DF2 missed our pass mark (the same).", "Against 15 barriers of small molecules on Ru, Rh, Ir and NiAl, derived from measurements (three are those of functionals that match molecular beams, one of them RPBE), the mean absolute error was 0.41 eV (46% of the mean size) in rev-vdW-DF2, 0.50 (55%) in r²SCAN+rVV10, 0.35 (39%) in optB88-vdW and 0.16 (18%) in RPBE. On average rev-vdW-DF2 put the 7 from the gas 0.56 eV (77%) too low, the 5 splittings on the surface 0.29 eV (31%) too low and the 3 recombinations 0.28 eV (22%) too high. In rev-vdW-DF2, 29 differences between them of over 0.2 eV (0.87 on average) were 58% off, and 86% had the right sign. So rev-vdW-DF2 missed our pass mark (0.2 eV and 25%, with differences under 50% off and 85% right in sign). RPBE met it. Trends between faces are barely tested. No measured case had a halogen, a precursor or a large ligand, or was on Mo or a silicide.", "Against 9 binding energies of H, O and small molecules on Ru, Rh and Ir, derived from measurements, the mean absolute error was 0.33 eV (29% of the mean size) in rev-vdW-DF2, 0.49 (43%) in r²SCAN+rVV10, 0.33 (29%) in optB88-vdW and 0.29 (25%) in RPBE. In rev-vdW-DF2, all of them were too strong. RPBE's error is mostly that of NH₃ and two alkanes, which it binds too weakly or not at all. In rev-vdW-DF2, 7 differences between them of over 0.2 eV (0.61 on average) were 25% off, and 100% had the right sign. So rev-vdW-DF2 missed our pass mark (0.2 eV and 25%, with differences under 50% off and 85% right in sign). Trends between faces are barely tested. No measured case had a halogen, a precursor or a large ligand, or was on Mo or a compound."], "this_network": {"fragments": 64, "steps": {"with a saddle": 90, "with no saddle on their lowest proposed path": 2, "with an estimated top": 1}, "layers": 13}, "how_steps_are_given": "Each functional's list is the reaction energy and the barrier (electronic, in eV), and log10 of the rate constant per second at 200, 300 and 400 °C. All are for the bare face, and count from reactants that lie apart, so crowding changes them. A rate is the constant times each reactant's coverage, and a landing's is for one site at its dose's pressure. The bonds and the prefactor are rev-vdW-DF2's, and the prefactor goes with the electronic barrier at 300 °C. The lists of fastest steps rank only scissions, chosen transfers and desorption, and not additions or most other reverse steps, which may be faster.", "cycle": {"simulation": "rev-vdW-DF2's at 400 °C", "outcome": "no growth of Rh, with solid C favoured", "route": "A closed route for one unit of film, which doesn't run at any useful rate. It's pieced together from the commonest steps in any of that simulation's cycles, with a preference for taking up a co-reactant and for ordinary by-products. It builds more of a large ligand than it takes up, by running that ligand's breakdown backwards. That is unlikely to be real, as the listed steps can make few other large molecules.", "net": {"reaction": "Rh(acac)(CO)2(g) + 3/2 Al(CH3)3(g) → Rh(s) + 3/2 Al(acac)(CH3)2(g) + 1/8 Hacac(g) + 3/8 CO2(g)", "electronic energy, and free energy at 200, 300 and 400 °C with each gas at 1 bar, in eV": {"rev-vdW-DF2": [-4.33, -3.41, -3.25, -3.09], "r²SCAN+rVV10": [-4.56, -3.65, -3.49, -3.33], "optB88-vdW": [-4.27, -3.35, -3.19, -3.03], "RPBE": [-3.35, -2.43, -2.27, -2.11]}, "agreement": "The functionals agree on the sign at 300 °C, where they differ by up to 1.22 eV, or 40% of its mean size.", "by_other_methods": {"about": "Enthalpy at 298 K, partly from measurement. The gases and the solid's free atoms are in each method, in Gaussians, with rev-vdW-DF2's vibrations. The atoms condense by their elements' measured enthalpies of sublimation (CRC Handbook, 2000), and a compound forms from its elements in rev-vdW-DF2. It has no spin–orbit coupling, whose lowering of a heavy atom would put deposition further downhill. No rate or simulation uses it. Against the tabulated enthalpies of 12 reductions of gaseous halides and oxides by H₂, the mean absolute error was 0.46 eV (20% of the mean size) in ωB97M-V, 0.55 (23%) in ωB97M(2) and 0.35 (15%) in CCSD(T). So ωB97M-V missed our pass mark (0.5 eV and 15%). On the 26 reactions by which the slabs' methods were checked, the mean absolute error was 0.72 eV (21% of the mean size) in ωB97M-V, 0.85 (25%) in ωB97M(2) and 0.32 (9.4%) in CCSD(T). On the 3 that burn ligands, the mean absolute error was 1.68 eV (2.7% of the mean size) in ωB97M-V, 1.68 (2.7%) in ωB97M(2) and 0.32 (2.1%) in CCSD(T) (on the 1 that gave a value). No scored case had Rh or Ir.", "enthalpy_at_25_°C_eV": {"CCSD(T)": -4.18, "ωB97M-V": -4.73, "ωB97M(2)": -4.03}}}, "doses": [{"dose": "Rh(acac)(CO)2", "sum": "Rh(acac)(CO)2(g) + 9/2 Al(CH3)* → Rh(s) + 3/2 Al(acac)(CH3)2(g) + 3 Al* + 1/8 Hacac(g) + 3/8 CO2(g)", "steps": [{"step": "Rh(acac)(CO)2(g) → Rh(acac)(CO)2*", "rev-vdW-DF2": [-4.12, 0.0, 3.7, 3.7, 3.6], "r²SCAN+rVV10": [-4.77, 0.0, 3.7, 3.7, 3.6], "optB88-vdW": [-4.07, 0.0, 3.7, 3.7, 3.6], "RPBE": [-1.68, 0.0, 3.7, 3.7, 3.6]}, {"step": "Rh(acac)(CO)2* → Rh(CO)2* + acac*", "rev-vdW-DF2": [-0.29, 0.33, 9.1, 9.7, 10.1], "r²SCAN+rVV10": [-0.34, 0.34, 9.0, 9.6, 10.0], "optB88-vdW": [-0.22, 0.36, 8.8, 9.4, 9.9], "RPBE": [-0.38, 0.39, 8.5, 9.2, 9.7], "bonds_at_the_saddle": "Rh–O 2.88 Å", "log10_prefactor": 12.6}, {"step": "Rh(CO)2* → Rh(CO)* + CO*", "rev-vdW-DF2": [-0.12, 0.19, 10.4, 10.7, 11.0], "r²SCAN+rVV10": [-0.1, 0.2, 10.3, 10.7, 10.9], "optB88-vdW": [-0.12, 0.18, 10.5, 10.9, 11.1], "RPBE": [-0.19, 0.2, 10.3, 10.7, 11.0], "bonds_at_the_saddle": "Rh–C 2.98 Å", "log10_prefactor": 12.4}, {"step": "Rh(CO)* → Rh* + CO*", "rev-vdW-DF2": [-0.03, 0.23, 10.4, 10.9, 11.2], "r²SCAN+rVV10": [-0.03, 0.24, 10.4, 10.9, 11.2], "optB88-vdW": [-0.07, 0.19, 10.9, 11.3, 11.5], "RPBE": [-0.05, 0.16, 11.2, 11.5, 11.7], "bonds_at_the_saddle": "Rh–C 2.53 Å", "log10_prefactor": 12.9}, {"step": "Al(CH3)* → Al* + CH3*", "times": "3", "rev-vdW-DF2": [-0.11, 0.35, 8.2, 8.8, 9.3], "r²SCAN+rVV10": [-0.13, 0.36, 8.1, 8.7, 9.2], "optB88-vdW": [-0.02, 0.4, 7.7, 8.4, 8.9], "RPBE": [0.16, 0.55, 6.1, 7.1, 7.8], "bonds_at_the_saddle": "Al–C 2.61 Å", "log10_prefactor": 11.9}, {"step": "Al(CH3)* + CH3* → Al(CH3)2*", "times": "3/2", "rev-vdW-DF2": [0.64, 0.67, 4.4, 5.7, 6.6], "r²SCAN+rVV10": [0.63, 0.67, 4.4, 5.6, 6.5], "optB88-vdW": [0.67, 0.69, 4.2, 5.5, 6.4], "RPBE": [0.81, 0.83, 2.7, 4.2, 5.3], "bonds_at_the_saddle": "Al–C 2.67 Å", "log10_prefactor": 11.5}, {"step": "CO* → C* + O*", "times": "3/8", "rev-vdW-DF2": [0.45, 1.7, -5.8, -2.8, -0.6], "r²SCAN+rVV10": [0.34, 1.67, -5.5, -2.5, -0.4], "optB88-vdW": [0.59, 1.78, -6.7, -3.5, -1.2], "RPBE": [0.75, 2.07, -9.8, -6.0, -3.4], "bonds_at_the_saddle": "C–O 2.04 Å", "log10_prefactor": 12.2}, {"step": "CO* + O* → CO2*", "times": "3/8", "rev-vdW-DF2": [0.62, 1.23, -1.0, 1.3, 2.9], "r²SCAN+rVV10": [0.47, 1.14, -0.1, 2.0, 3.5], "optB88-vdW": [0.7, 1.29, -1.7, 0.7, 2.4], "RPBE": [1.05, 1.63, -5.2, -2.2, -0.1], "bonds_at_the_saddle": "C–O 1.89 Å", "log10_prefactor": 12.1}, {"step": "CO2* → CO2(g)", "times": "3/8", "rev-vdW-DF2": [0.69, 0.69, 9.2, 10.5, 11.4], "r²SCAN+rVV10": [1.05, 1.05, 5.5, 7.4, 8.7], "optB88-vdW": [0.61, 0.61, 10.0, 11.2, 11.9], "RPBE": [-0.37, 0.0, 13.0, 13.1, 13.1], "log10_prefactor": 16.6}, {"step": "CH3* → CH2* + H*", "times": "3/2", "rev-vdW-DF2": [-0.07, 0.4, 9.6, 10.2, 10.6], "r²SCAN+rVV10": [-0.1, 0.41, 9.5, 10.1, 10.6], "optB88-vdW": [-0.07, 0.42, 9.4, 10.0, 10.5], "RPBE": [-0.03, 0.42, 9.4, 10.0, 10.5], "bonds_at_the_saddle": "C–H 1.68 Å", "log10_prefactor": 13.7}, {"step": "CH2* → CH* + H*", "times": "3/2", "rev-vdW-DF2": [-0.55, 0.22, 11.4, 11.6, 11.8], "r²SCAN+rVV10": [-0.7, 0.18, 11.8, 12.0, 12.1], "optB88-vdW": [-0.4, 0.33, 10.2, 10.7, 11.0], "RPBE": [-0.29, 0.34, 10.1, 10.5, 10.9], "bonds_at_the_saddle": "C–H 1.49 Å", "log10_prefactor": 13.6}, {"step": "CH* → C* + H*", "times": "7/8", "rev-vdW-DF2": [-0.16, 0.72, 6.8, 7.9, 8.7], "r²SCAN+rVV10": [-0.24, 0.72, 6.8, 7.9, 8.7], "optB88-vdW": [-0.09, 0.81, 5.8, 7.1, 8.0], "RPBE": [-0.11, 0.77, 6.2, 7.5, 8.3], "bonds_at_the_saddle": "C–H 1.37 Å", "log10_prefactor": 14.2}, {"step": "CO* + C* → CCO*", "times": "5/4", "rev-vdW-DF2": [0.96, 1.41, -2.0, 0.7, 2.5], "r²SCAN+rVV10": [1.08, 1.55, -3.4, -0.5, 1.5], "optB88-vdW": [0.93, 1.38, -1.6, 1.0, 2.7], "RPBE": [1.0, 1.44, -2.3, 0.4, 2.3], "bonds_at_the_saddle": "C–C 1.90 Å", "log10_prefactor": 13.1}, {"step": "CCO* + CH* → CHC(C)O*", "times": "5/8", "rev-vdW-DF2": [0.44, 1.36, -1.8, 0.7, 2.5], "r²SCAN+rVV10": [0.55, 1.51, -3.5, -0.7, 1.3], "optB88-vdW": [0.31, 1.35, -1.7, 0.8, 2.6], "RPBE": [0.28, 1.39, -2.1, 0.5, 2.3], "bonds_at_the_saddle": "C–C 1.88 Å", "log10_prefactor": 12.6}, {"step": "CHC(C)O* + CCO* → CC(O)CHC(C)O*", "times": "5/8", "rev-vdW-DF2": [-0.15, 1.23, -0.9, 1.4, 3.1], "r²SCAN+rVV10": [-0.2, 1.4, -2.7, -0.1, 1.8], "optB88-vdW": [-0.11, 1.18, -0.3, 1.9, 3.4], "RPBE": [0.28, 1.28, -1.4, 1.0, 2.7], "bonds_at_the_saddle": "C–C 1.95 Å", "log10_prefactor": 12.3}, {"step": "CC(O)CHC(C)O* + H* → CHC(O)CHC(C)O*", "times": "5/8", "rev-vdW-DF2": [0.59, 1.12, 1.7, 3.8, 5.3], "r²SCAN+rVV10": [0.66, 1.18, 1.1, 3.3, 4.8], "optB88-vdW": [0.49, 1.11, 1.9, 4.0, 5.4], "RPBE": [0.63, 1.14, 1.6, 3.7, 5.2], "bonds_at_the_saddle": "C–H 1.53 Å", "log10_prefactor": 13.7}, {"step": "CHC(O)CHC(C)O* + H* → CH2C(O)CHC(C)O*", "times": "5/8", "rev-vdW-DF2": [-0.17, 0.69, 5.6, 6.9, 7.8], "r²SCAN+rVV10": [-0.09, 0.76, 4.9, 6.3, 7.3], "optB88-vdW": [-0.29, 0.7, 5.5, 6.9, 7.8], "RPBE": [-0.39, 0.7, 5.6, 6.9, 7.8], "bonds_at_the_saddle": "C–H 1.61 Å", "log10_prefactor": 13.0}, {"step": "CH2C(O)CHC(C)O* + H* → CH2C(O)CHC(CH)O*", "times": "5/8", "rev-vdW-DF2": [0.25, 4.0, 5.6, 6.7], "r²SCAN+rVV10": [0.29, 0.9, 3.3, 5.0, 6.2], "optB88-vdW": [0.18, 0.87, 3.7, 5.3, 6.5], "RPBE": [0.32, 0.88, 3.5, 5.2, 6.3], "bonds_at_the_saddle": "C–H 1.46 Å", "log10_prefactor": 12.9}, {"step": "CH2C(O)CHC(CH)O* + H* → CH2C(O)CHC(CH2)O*", "times": "5/8", "rev-vdW-DF2": [0.08, 0.66, 5.9, 7.2, 8.1], "r²SCAN+rVV10": [0.18, 0.73, 5.2, 6.6, 7.6], "optB88-vdW": [-0.03, 0.67, 5.9, 7.2, 8.0], "RPBE": [-0.11, 0.66, 5.9, 7.2, 8.1], "bonds_at_the_saddle": "C–H 1.61 Å", "log10_prefactor": 13.0}, {"step": "CH2C(O)CHC(CH2)O* + H* → CH3C(O)CHC(CH2)O*", "times": "5/8", "rev-vdW-DF2": [0.23, 0.76, 4.9, 6.4, 7.4], "r²SCAN+rVV10": [0.37, 0.86, 4.0, 5.6, 6.7], "optB88-vdW": [0.19, 0.78, 4.8, 6.2, 7.3], "RPBE": [-0.18, 0.65, 6.1, 7.4, 8.3], "bonds_at_the_saddle": "C–H 1.42 Å", "log10_prefactor": 13.1}, {"step": "CH3C(O)CHC(CH2)O* + H* → acac*", "times": "5/8", "rev-vdW-DF2": [0.22, 0.78, 5.0, 6.4, 7.4], "r²SCAN+rVV10": [0.31, 0.83, 4.4, 5.9, 7.0], "optB88-vdW": [0.15, 0.82, 4.5, 6.0, 7.1], "RPBE": [-0.04, 0.78, 5.0, 6.4, 7.5], "bonds_at_the_saddle": "C–H 1.45 Å", "log10_prefactor": 13.3}, {"step": "Al(CH3)2* + acac* → Al(acac)(CH3)2*", "times": "3/2", "note": "Its top isn't a converged saddle, but is held where a learned potential's was.", "rev-vdW-DF2": [0.15, 3.2, 4.8, 5.8], "r²SCAN+rVV10": [0.18, 0.9, 2.6, 4.2, 5.4], "optB88-vdW": [0.04, 0.8, 3.7, 5.2, 6.2], "RPBE": [0.33, 1.17, -0.2, 1.9, 3.4], "log10_prefactor": 12.2}, {"step": "Al(acac)(CH3)2* → Al(acac)(CH3)2(g)", "times": "3/2", "rev-vdW-DF2": [2.24, 2.24, -4.6, -0.5, 2.4], "r²SCAN+rVV10": [2.83, 2.83, -10.9, -5.7, -2.0], "optB88-vdW": [2.16, 2.16, -3.8, 0.2, 3.0], "RPBE": [-0.19, 0.0, 13.0, 13.1, 13.1], "log10_prefactor": 19.2}, {"step": "acac* + H* → Hacac*", "times": "1/8", "rev-vdW-DF2": [0.25, 0.98, 2.7, 4.4, 5.7], "r²SCAN+rVV10": [0.34, 1.08, 1.6, 3.6, 4.9], "optB88-vdW": [0.28, 1.02, 2.3, 4.1, 5.4], "RPBE": [0.22, 1.14, 1.0, 3.1, 4.5], "bonds_at_the_saddle": "O–H 1.37 Å", "log10_prefactor": 13.1}, {"step": "Hacac* → Hacac(g)", "times": "1/8", "rev-vdW-DF2": [2.0, 2.0, -2.4, 1.2, 3.7], "r²SCAN+rVV10": [2.43, 2.43, -6.9, -2.5, 0.5], "optB88-vdW": [2.03, 2.03, -2.6, 1.1, 3.6], "RPBE": [0.49, 0.49, 13.0, 13.1, 13.1], "log10_prefactor": 18.9}, {"step": "Rh* → Rh(s)", "reaction_energy_eV": {"rev-vdW-DF2": -0.4, "r²SCAN+rVV10": -0.39, "optB88-vdW": -0.38, "RPBE": -0.34}}]}, {"dose": "Al(CH3)3", "sum": "3/2 Al(CH3)3(g) + 3 Al* → 9/2 Al(CH3)*", "steps": [{"step": "Al(CH3)3(g) → Al(CH3)3*", "times": "3/2", "rev-vdW-DF2": [-2.34, 0.0, 5.0, 4.9, 4.9], "r²SCAN+rVV10": [-2.84, 0.0, 5.0, 4.9, 4.9], "optB88-vdW": [-2.24, 0.0, 5.0, 4.9, 4.9], "RPBE": [-0.77, 0.0, 5.0, 4.9, 4.9]}, {"step": "Al(CH3)3* → Al(CH3)2* + CH3*", "times": "3/2", "note": "Its lowest proposed path had no saddle. Any further barrier is the height of a pose on that path over the lowest one. In DFT further bonds parted beyond its top.", "rev-vdW-DF2": [-0.95, 0.0, 13.0, 13.1, 13.1], "r²SCAN+rVV10": [-0.97, 0.0, 13.0, 13.1, 13.1], "optB88-vdW": [-0.85, 0.0, 13.0, 13.1, 13.1], "RPBE": [-1.03, 0.0, 13.0, 13.1, 13.1], "log10_prefactor": 13.1}, {"step": "Al(CH3)2* → Al(CH3)* + CH3*", "times": "3/2", "rev-vdW-DF2": [-0.64, 0.03, 12.5, 12.6, 12.6], "r²SCAN+rVV10": [-0.63, 0.05, 12.3, 12.4, 12.5], "optB88-vdW": [-0.67, 0.02, 12.6, 12.6, 12.6], "RPBE": [-0.81, 0.02, 12.6, 12.6, 12.6], "bonds_at_the_saddle": "Al–C 2.67 Å", "log10_prefactor": 12.8}, {"step": "Al* + CH3* → Al(CH3)*", "times": "3", "rev-vdW-DF2": [0.11, 0.45, 7.9, 8.8, 9.4], "r²SCAN+rVV10": [0.13, 0.49, 7.5, 8.5, 9.1], "optB88-vdW": [0.02, 0.42, 8.2, 9.0, 9.6], "RPBE": [-0.16, 0.39, 8.6, 9.4, 9.9], "bonds_at_the_saddle": "Al–C 2.61 Å", "log10_prefactor": 12.8}]}]}, "competing_reactions": {"fastest_steps_of_each_reactant_and_ligand": {"Rh(acac)(CO)2*": [{"step": "Rh(acac)(CO)2* → Rh(acac)(CO)* + CO*", "rev-vdW-DF2": [-0.26, 0.12, 11.9, 12.1, 12.2], "r²SCAN+rVV10": [-0.26, 0.13, 11.8, 12.0, 12.2], "optB88-vdW": [-0.25, 0.11, 12.0, 12.2, 12.3], "RPBE": [-0.38, 0.07, 12.3, 12.5, 12.6], "bonds_at_the_saddle": "Rh–C 2.44 Å", "log10_prefactor": 13.1}, {"step": "Rh(acac)(CO)2* → Rh(CO)2* + acac*", "values": "as above"}, {"step": "Rh(acac)(CO)2* → Rh(CH3C(O)CHC(CH2)O)(CO)2* + H*", "rev-vdW-DF2": [-0.28, 0.53, 8.1, 8.8, 9.3], "r²SCAN+rVV10": [-0.4, 0.47, 8.7, 9.3, 9.8], "optB88-vdW": [-0.18, 0.67, 6.5, 7.5, 8.2], "RPBE": [0.03, 4.7, 6.0, 7.0], "bonds_at_the_saddle": "C–H 1.47 Å", "log10_prefactor": 13.4}, {"step": "Rh(acac)(CO)2* → Rh(acac)(CO)2(g)", "rev-vdW-DF2": [4.12, 4.12, -25.6, -18.0, -12.7], "r²SCAN+rVV10": [4.77, 4.77, -32.5, -23.7, -17.5], "optB88-vdW": [4.07, 4.07, -25.2, -17.6, -12.3], "RPBE": [1.68, 1.68, 0.3, 3.4, 5.6], "log10_prefactor": 18.2}], "Al(CH3)3*": [{"step": "Al(CH3)3* → Al(CH3)2* + CH3*", "values": "as above"}, {"step": "Al(CH3)3* → Al(CH3)* + 2 CH3*, with no saddle by assumption", "note": "Many starts of Al(CH3)3* fell apart as they relaxed on the learned potential PET-MAD, so the simulation lets it split and rejoin with no saddle, beside any path that has one. DFT didn't test that.", "reaction_energy_eV": {"rev-vdW-DF2": -1.59, "r²SCAN+rVV10": -1.59, "optB88-vdW": -1.52, "RPBE": -1.84}}, {"step": "Al(CH3)3* → Al(CH3)3(g)", "rev-vdW-DF2": [2.34, 2.34, -5.9, -1.7, 1.3], "r²SCAN+rVV10": [2.84, 2.84, -11.2, -6.0, -2.4], "optB88-vdW": [2.24, 2.24, -4.8, -0.8, 2.1], "RPBE": [0.77, 0.77, 10.9, 12.2, 13.1], "log10_prefactor": 18.9}], "acac*": [{"step": "acac* → CH3C(O)CHC(CH2)O* + H*", "rev-vdW-DF2": [-0.22, 0.56, 7.7, 8.5, 9.0], "r²SCAN+rVV10": [-0.31, 0.52, 8.1, 8.8, 9.3], "optB88-vdW": [-0.15, 0.68, 6.4, 7.4, 8.2], "RPBE": [0.04, 0.82, 4.9, 6.2, 7.1], "bonds_at_the_saddle": "C–H 1.45 Å", "log10_prefactor": 13.4}], "CO*": [{"step": "CO* → C* + O*", "values": "as above"}, {"step": "CO* → CO(g)", "rev-vdW-DF2": [2.17, 2.17, -6.7, -2.8, -0.1], "r²SCAN+rVV10": [2.37, 2.37, -8.8, -4.5, -1.6], "optB88-vdW": [2.11, 2.11, -6.1, -2.3, 0.3], "RPBE": [1.76, 1.76, -2.3, 0.9, 3.0], "log10_prefactor": 16.3}], "CH3*": [{"step": "CH3* → CH2* + H*", "values": "as above"}, {"step": "CH3* → CH3(g)", "rev-vdW-DF2": [2.43, 2.43, -8.8, -4.5, -1.4], "r²SCAN+rVV10": [2.4, 2.4, -8.5, -4.2, -1.2], "optB88-vdW": [2.35, 2.35, -7.9, -3.7, -0.8], "RPBE": [1.88, 1.88, -3.0, 0.3, 2.6], "log10_prefactor": 16.9}]}, "the_precursor_alone": {"about": "One dose and purge of the precursor on the clean face at 400 °C, in rev-vdW-DF2's simulation.", "gases_given_off_less_taken_up_per_nm2": {"CO(g)": 15, "H2(g)": 14, "Rh(acac)(CO)2(g)": -3.9}, "left_on_each_nm2": {"C2*": 4.2, "C*": 3.1}, "one_of_its_routes": "Rh(acac)(CO)2(g) → Rh(s) + 4 CO(g) + 7/2 H2(g) + 3/2 C2*", "steps": [{"step": "Rh(acac)(CO)2(g) → Rh(acac)(CO)2*", "values": "as above"}, {"step": "Rh(acac)(CO)2* → Rh(CO)2* + acac*", "values": "as above"}, {"step": "acac* → CH3C(O)CHC(CH2)O* + H*", "values": "as above"}, {"step": "CH3C(O)CHC(CH2)O* → CH2C(O)CHC(CH2)O* + H*", "rev-vdW-DF2": [-0.23, 0.53, 8.3, 9.0, 9.6], "r²SCAN+rVV10": [-0.37, 0.48, 8.8, 9.4, 9.9], "optB88-vdW": [-0.19, 0.59, 7.7, 8.5, 9.2], "RPBE": [0.18, 5.0, 6.4, 7.3], "bonds_at_the_saddle": "C–H 1.42 Å", "log10_prefactor": 13.7}, {"step": "CH2C(O)CHC(CH2)O* → CH2C(O)CHC(CH)O* + H*", "rev-vdW-DF2": [-0.08, 0.58, 8.1, 9.0, 9.6], "r²SCAN+rVV10": [-0.18, 0.55, 8.4, 9.3, 9.8], "optB88-vdW": [0.03, 0.69, 6.9, 8.0, 8.8], "RPBE": [0.11, 0.78, 6.0, 7.3, 8.1], "bonds_at_the_saddle": "C–H 1.61 Å", "log10_prefactor": 14.1}, {"step": "CH2C(O)CHC(CH)O* → CH2C(O)CHC(C)O* + H*", "rev-vdW-DF2": [-0.25, 0.59, 8.3, 9.2, 9.8], "r²SCAN+rVV10": [-0.29, 0.62, 8.0, 9.0, 9.6], "optB88-vdW": [-0.18, 0.69, 7.2, 8.3, 9.1], "RPBE": [-0.32, 0.57, 8.6, 9.4, 10.0], "bonds_at_the_saddle": "C–H 1.46 Å", "log10_prefactor": 14.4}, {"step": "CH2C(O)CHC(C)O* → CHC(O)CHC(C)O* + H*", "rev-vdW-DF2": [0.17, 0.86, 5.3, 6.6, 7.6], "r²SCAN+rVV10": [0.09, 0.85, 5.4, 6.7, 7.7], "optB88-vdW": [0.29, 0.99, 4.0, 5.6, 6.7], "RPBE": [0.39, 1.09, 2.9, 4.7, 6.0], "bonds_at_the_saddle": "C–H 1.61 Å", "log10_prefactor": 14.2}, {"step": "CHC(O)CHC(C)O* → CC(O)CHC(C)O* + H*", "rev-vdW-DF2": [-0.59, 0.54, 9.0, 9.8, 10.4], "r²SCAN+rVV10": [-0.66, 0.52, 9.1, 9.9, 10.4], "optB88-vdW": [-0.49, 0.62, 8.1, 9.0, 9.7], "RPBE": [-0.63, 0.51, 9.3, 10.0, 10.6], "bonds_at_the_saddle": "C–H 1.53 Å", "log10_prefactor": 14.5}, {"step": "CC(O)CHC(C)O* → CHC(C)O* + CCO*", "rev-vdW-DF2": [0.15, 1.38, 0.2, 2.7, 4.5], "r²SCAN+rVV10": [0.2, 1.6, -2.2, 0.8, 2.8], "optB88-vdW": [0.11, 1.29, 1.1, 3.5, 5.1], "RPBE": [-0.28, 1.0, 4.3, 6.1, 7.3], "bonds_at_the_saddle": "C–C 1.95 Å", "log10_prefactor": 14.8}, {"step": "Rh(CO)2* → Rh(CO)* + CO*", "values": "as above"}, {"step": "CHC(C)O* → CCO* + CH*", "rev-vdW-DF2": [-0.44, 0.91, 4.3, 5.9, 7.1], "r²SCAN+rVV10": [-0.55, 0.96, 3.8, 5.5, 6.7], "optB88-vdW": [-0.31, 1.03, 3.0, 4.9, 6.2], "RPBE": [-0.28, 1.11, 2.2, 4.2, 5.6], "bonds_at_the_saddle": "C–C 1.88 Å", "log10_prefactor": 13.9}, {"step": "Rh(CO)* → Rh* + CO*", "values": "as above"}, {"step": "CCO* → CO* + C*", "times": "2", "rev-vdW-DF2": [-0.96, 0.45, 8.7, 9.5, 10.1], "r²SCAN+rVV10": [-1.08, 0.47, 8.5, 9.4, 10.0], "optB88-vdW": [-0.93, 0.45, 8.7, 9.5, 10.1], "RPBE": [-1.0, 0.44, 8.8, 9.6, 10.2], "bonds_at_the_saddle": "C–C 1.90 Å", "log10_prefactor": 13.5}, {"step": "CO* → CO(g)", "times": "4", "values": "as above"}, {"step": "CH* → C* + H*", "values": "as above"}, {"step": "2 C* → C2*", "times": "3/2", "rev-vdW-DF2": [0.57, 2.02, -8.1, -4.4, -1.8], "r²SCAN+rVV10": [0.72, 2.25, -10.6, -6.4, -3.5], "optB88-vdW": [0.42, 1.91, -7.0, -3.4, -1.0], "RPBE": [0.5, 1.9, -6.9, -3.4, -0.9], "bonds_at_the_saddle": "C–C 1.93 Å", "log10_prefactor": 13.3}, {"step": "2 H* → H2*, with no saddle by assumption", "times": "7/2", "note": "Many starts of H2* fell apart as they relaxed on the learned potential PET-MAD, so the simulation lets it split and rejoin with no saddle, beside any path that has one. DFT didn't test that.", "reaction_energy_eV": {"rev-vdW-DF2": 0.54, "r²SCAN+rVV10": 0.6, "optB88-vdW": 0.52, "RPBE": 0.48}}, {"step": "H2* → H2(g)", "times": "7/2", "rev-vdW-DF2": [0.59, 0.59, 8.3, 9.3, 10.0], "r²SCAN+rVV10": [0.75, 0.75, 6.5, 7.8, 8.7], "optB88-vdW": [0.52, 0.52, 9.0, 9.8, 10.4], "RPBE": [0.38, 0.38, 10.5, 11.1, 11.5], "log10_prefactor": 14.4}, {"step": "Rh* → Rh(s)", "values": "as above"}]}, "by_thermodynamics": {"about": "Each reactant's most favourable overall reaction by itself or with the film, whatever its rate, among the calculated solids and this network's gases, by rev-vdW-DF2's free energy at 300 °C.", "Rh(acac)(CO)2": {"reaction": "Rh(acac)(CO)2(g) → Rh(s) + 13/4 C(s) + 2 CO2(g) + 7/4 CH4(g)", "electronic energy, and free energy at 200, 300 and 400 °C with each gas at 1 bar, in eV": {"rev-vdW-DF2": [-2.56, -4.16, -4.47, -4.76], "r²SCAN+rVV10": [-2.56, -4.16, -4.46, -4.75], "optB88-vdW": [-2.48, -4.07, -4.38, -4.67], "RPBE": [-2.2, -3.8, -4.1, -4.4]}, "agreement": "The functionals agree on the sign at 300 °C, where they differ by up to 0.37 eV, or 9% of its mean size."}, "Al(CH3)3": {"reaction": "Rh(s) + Al(CH3)3(g) → RhAl(s) + 3/4 C(s) + 9/4 CH4(g)", "electronic energy, and free energy at 200, 300 and 400 °C with each gas at 1 bar, in eV": {"rev-vdW-DF2": [-3.41, -3.72, -3.79, -3.85], "r²SCAN+rVV10": [-3.62, -3.93, -4.0, -4.06], "optB88-vdW": [-3.25, -3.56, -3.63, -3.69], "RPBE": [-3.27, -3.58, -3.65, -3.71]}, "agreement": "The functionals agree on the sign at 300 °C, where they differ by up to 0.37 eV, or 10% of its mean size."}}, "decomposition_in_the_gas": {"method": "Single points in Gaussian bases in our DFT code, on PBE0-D3(BJ) structures, for the single steps that a search with the learned potential OrbMol-v2 found likeliest. Saddles have transition-state theory's rates, and bonds that break without one a ceiling, from rejoining at every collision. The rates are for 10 Pa of the vapour in 100 Pa of N2, and are forward ones alone, so less is lost where the products rejoin. Surfaces, chains and routes of several steps aren't counted, and can be far faster. Against 5 measured rates of silanes' and aluminium alkyls' eliminations at high pressure, the rates were off by a mean factor of 18.1 in ωB97M-V, 19.8 in PBE0-D3(BJ) and 86.0 in r²SCAN-D4. As free-energy barriers, in ωB97M-V, 8 differences between them of over 0.2 eV (0.68 on average) were 29% off, and 100% had the right sign. So ωB97M-V missed our pass mark (tenfold, with differences under 50% off and 85% right in sign). No transition metal's rate was checked, nor the slowing at low pressure. These rates aren't in the simulation.", "Rh(acac)(CO)2": {"no_result": "It isn't given here."}, "Al(CH3)3": {"fastest_at_400_°C": "Al(CH3)3 → Al(CH3)2 + CH3", "log10 of a ceiling on the calculated channels' forward rate per second at 200, 300 and 400 °C": {"ωB97M-V": [-21.6, -14.8, -9.9], "PBE0-D3(BJ)": [-18.9, -12.6, -8.1], "r²SCAN-D4": [-17.6, -11.4, -7.1], "ωB97M(2)": [-21.1, -14.3, -9.6], "CCSD(T)": [-20.3, -13.7, -9.0]}}}}, "simulated_growth": {"about": "Simulated every 25 °C. Growth is the metal's atoms a nm² in the last cycle, and counts from 0.15. It's unlimited, as in chemical vapour deposition, if it's over 30 or if a dose of the precursor by itself still deposits over a quarter as much after 200 to 1,900 s of it, on the shared steps, which lack any traps or routes that this cycle's add. That deposit may then still be changing, by tenfold or more. What one reactant deposits otherwise is named at about that share, and etching is a net loss of the metal. Such rates assume an endless supply of gas. Self-limited growth needn't be saturated, since the cycle may clear the residues that stop a reactant by itself. A window is where growth is self-limited, the metal's share of the deposit is within 9 at.% of the film's, the precursor doesn't go on depositing with its residues, and no foreign solid is named. One is named only if it's favoured at the end of every dose (in unlimited growth, of the precursor's), among the elements and the incomplete set of compounds, nearly all binary, that were calculated. The face also has to hold over one atom a nm² of each of its foreign elements, even if only in whole ligands, so a solid may be favoured within a window too. Of several, the one that gains most for each of its atoms is named, though another may be more stable. All four functionals put every checked deposition from a halide, a carbonyl or RuO4 too far uphill, by about half of its enthalpy's mean size, so a lack of growth, or etching, may be false even where they agree.", "doubt": "In the model all sites are alike, and each fragment and top has the best place that was found, so on this face every site can act as the step's edge, and the terraces have no paths of their own. As the precursor lands, a ligand already lets go of much of its hold on the metal, so its binding includes that, and its first barriers aren't those of the whole molecule. Whether a search finds such a form is partly chance, and can make similar precursors' binding differ by over 2 eV. The precursor's carbon has no sink in the model's main runs, so any that stays shuts the face, and limits the growth by assumption. A lack of deposition by the precursor alone, or a window's upper end, is therefore no sign that it's stable. In the other limit, if its carbon can also become graphite with no barrier, which may be too easy, the precursor alone first goes on depositing at 125 °C in rev-vdW-DF2. Only bare C atoms and chains become graphite, so any other fragments can jam the face, and delay that by over 100 K. Near or below the simulated amounts of C*, DFT's layers rebuild the face or react, so their saturation is unsure, and a real face may go on reacting.", "rev-vdW-DF2": {"outcomes": {"50 to 650 °C": "no growth of Rh, with solid C favoured"}, "°C": [100, 150, 200, 250, 300, 350, 400], "Rh in a cycle": [0, 0, 0, 0, 0, 0, 0], "Al in a cycle": [0, 0, 0, 0, 0, 0.0092, 0.014], "Rh from the precursor alone, with no sink for its carbon": [0.0072, 0, 0, 0, 0, 0, 0], "Rh from the precursor alone, if its residues can form solids, and its carbon graphite, with no barrier": [0.021, 5.1, 26, 460, 5600, 45000, 130000], "still_changing_in_the_last_cycle": "425 °C", "C left in broken ligands by its first dose": [9.9, 13, 11, 11, 11, 11, 12], "at_400_°C_where_the_cycles_give_no_growth": {"left_on_each_nm2": {"Al*": 14, "Al(CH3)*": 8.9, "C2*": 8.2, "C*": 1.1}}}, "r²SCAN+rVV10": {"outcomes": {"50 to 650 °C": "no growth of Rh, with solid C favoured"}, "°C": [100, 150, 200, 250, 300, 350, 400], "Rh in a cycle": [0, 0, 0, 0, 0, 0, 0], "Al in a cycle": [0, 0, 0, 0, 0, 0, 0.0065], "Rh from the precursor alone, with no sink for its carbon": [0.0054, 0, 0, 0, 0.0071, 0, 0], "Rh from the precursor alone, if its residues can form solids, and its carbon graphite, with no barrier": [0.01, 0.39, 6.6, 37, 480, 4700, 33000], "still_changing_in_the_last_cycle": "375 and 500 to 525 °C", "C left in broken ligands by its first dose": [12, 12, 13, 11, 11, 11, 12], "at_400_°C_where_the_cycles_give_no_growth": {"left_on_each_nm2": {"Al*": 17, "Al(CH3)*": 9.4, "C2*": 7.8, "C*": 1.2}}}, "optB88-vdW": {"outcomes": {"50 to 650 °C": "no growth of Rh, with solid C favoured"}, "°C": [100, 150, 200, 250, 300, 350, 400], "Rh in a cycle": [0, 0, 0, 0, 0, 0, 0], "Al in a cycle": [0, 0, 0, 0, 0, 0.0059, 0.0068], "Rh from the precursor alone, with no sink for its carbon": [0, 0, 0, 0, 0, 0, 0], "Rh from the precursor alone, if its residues can form solids, and its carbon graphite, with no barrier": [0, 6.0, 7.6, 58, 850, 9100, 89000], "still_changing_in_the_last_cycle": "500 °C", "C left in broken ligands by its first dose": [10, 15, 14, 11, 11, 12, 13], "at_400_°C_where_the_cycles_give_no_growth": {"left_on_each_nm2": {"Al*": 14, "Al(CH3)*": 8.9, "C2*": 8.0, "C*": 0.98}}}, "RPBE": {"outcomes": {"50 to 225 °C": "no growth of Rh, with solid C favoured", "250 to 450 °C": "no growth of Rh, with solid RhAl favoured", "475 to 650 °C": "no growth of Rh, with solid C favoured"}, "°C": [100, 150, 200, 250, 300, 350, 400], "Rh in a cycle": [0, 0, 0, 0, 0, 0, 0], "Al in a cycle": [0, 0, 0, 0, 0, 0, 0.0069], "Rh from the precursor alone, with no sink for its carbon": [0, 0, 0, 0, 0, 0, 0], "Rh from the precursor alone, if its residues can form solids, and its carbon graphite, with no barrier": [0.082, 5.4, 64, 900, 6900, 34000, 100000], "still_changing_in_the_last_cycle": "525 to 650 °C", "C left in broken ligands by its first dose": [6.0, 13, 11, 9.6, 9.4, 9.3, 8.9], "at_400_°C_where_the_cycles_give_no_growth": {"left_on_each_nm2": {"Al*": 13, "Al(CH3)*": 5.6, "C*": 5.3, "C2*": 2.7}}}, "rev-vdW-DF2, if every adsorbate crowds every other": {"50 to 225 °C": "no growth of Rh, with solid C favoured", "250 to 650 °C": "no growth of Rh, with solid RhAl favoured"}}, "one_simulated_cycle": {"about": "Cycle 100 of rev-vdW-DF2's simulation at 400 °C, on each nm². Only the largest amounts are given.", "doses": [{"dose": "Rh(acac)(CO)2", "gases_given_off_less_taken_up": {"CH4(g)": 0.0068}, "left_after_its_purge": {"Al*": 14, "Al(CH3)*": 8.9, "C2*": 8.2, "C*": 1.1}}, {"dose": "Al(CH3)3", "gases_given_off_less_taken_up": {"CH4(g)": 0.026, "Al(CH3)3(g)": -0.014}, "left_after_its_purge": {"Al*": 14, "Al(CH3)*": 8.9, "C2*": 8.2, "C*": 1.1}}], "atoms_still_piling_up_in_each_cycle": {"C": 0.011}}, "simulated_window_up_to_400_°C": {"rev-vdW-DF2": "none", "r²SCAN+rVV10": "none", "optB88-vdW": "none", "RPBE": "none", "agreement": "No functional has one.", "rev-vdW-DF2, if every adsorbate crowds every other": "none"}}